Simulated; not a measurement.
{"formula": "Li6NBr3", "space_group": "Ibca", "property": "point defect", "of": {"defect": "S on N's site", "site": ["N", "8a", 0, 0, 0]}, "method": {"name": "r²SCAN supercell at one k-point, searched from several starting structures in PBEsol, relaxed in VASP, given its energies by single points in our DFT code, corrected for its size, and set against HSE06's band edges", "program": "VASP 6.6.1 for the supercells' structures, with our DFT code for their energies, our DFT code for the band edges and the permittivity, and pydefect 0.10.1 for the correction", "known_error": "Twenty donors' levels were 0.15 eV from measured ones on average, but the seven deeper than 0.1 eV were 0.4 off and the worst 1.4; formation energies were 0.5 eV off for Schottky and Frenkel pairs, nearly all in halides, and a like calculation of neutral oxygen vacancies was 0.8 eV off. All those tests but the oxygen vacancies' had VASP's energies for the supercells, and not our DFT code's. The cells weren't relaxed again in our DFT code, which would usually change the energies only slightly."}, "notes": ["Charges from +1 to −1 were calculated, in a supercell of 80 atoms whose images lie 11.4 Å apart. There, at one mean-value k-point, away from Γ, VASP relaxed eleven defect structures with PBEsol, and then, with r²SCAN, the best at each charge that the defect held. A relaxation stops, often at its first step in the second functional, once it is predicted to gain under 4 meV more in the first or 8 meV in the second, and that gain is counted. One that runs out of steps may have up to 50 meV left. The size correction (after Kumagai and Oba) uses a static permittivity of 8.0 to 8.2 by axis. Of two sites it is on the one that is lowest at a charge of +1, by 0.04 eV in PBEsol. Its other charges were started only there, and on another site its levels may differ.", "The remaining notes are on the crystal's structure and ground state.", "The gap in r²SCAN is typically 20 to 30% too narrow, by our tests."], "caution": "Some of these results are doubtful; see the notes after them.", "values": {"host_band_gap_eV": 3.49, "stable_charges": [1, 0], "transition_levels": [{"charges": "+1/0", "above_valence_band_eV": 3.4, "below_conduction_band_eV": 0.08, "kind": "shallow donor"}], "formation_energy_with_fermi_level_at_valence_band_top_eV": {"+1": -1.87, "0": 1.54, "-1": 5.51}, "formation_energy_with_fermi_level_in_mid_gap_eV": -0.12, "growth_for_these_energies": {"favours_the_defect": "most", "chemical_potentials_from_elements_at_0_K_eV": {"S": -4.53, "N": -1.98}, "in_equilibrium_with": ["the phases into which the crystal would decompose, in its place", "elemental Li", "solid LiBr from the Materials Project", "solid Li₅NBr₂ from the Materials Project", "solid Li₂S from the Materials Project"]}}, "structure": {"cell": {"a": 11.409, "b": 11.508, "c": 22.569}, "sites": [["Li", "16f", 0.0649, 0.1058, 0.0578], ["Li", "16f", 0.1066, 0.1114, 0.4646], ["Li", "16f", 0.1123, 0.0667, 0.9465], ["Li", "16f", 0.1358, 0.142, 0.2191], ["Li", "16f", 0.1462, 0.1792, 0.8067], ["Li", "16f", 0.1839, 0.1442, 0.6934], ["N", "8a", 0, 0, 0], ["N", "8b", 0.25, 0.25, 0.25], ["Br", "8c", 0.4713, 0, 0.25], ["Br", "8d", 0.25, 0.2306, 0], ["Br", "8e", 0, 0.25, 0.1368], ["Br", "8e", 0, 0.25, 0.3857], ["Br", "16f", 0.231, 0.0102, 0.127]], "relaxed_in": "r²SCAN", "starting_structure": "a calculated one from the Materials Project"}, "ground_state": {"method": "r²SCAN", "program": "our DFT code", "energy_above_hull_meV_per_atom": 8, "magnetic_order": "none"}, "notes_on_the_results": {"notes": ["Aligned by the mean electrostatic potential, HSE06's valence-band top lies 0.59 eV below r²SCAN's, and its conduction-band bottom 0.03 eV above r²SCAN's, whose gap is 2.86 eV with the supercell's settings. Unless it is said below, a deep level stays put while those edges move, so its depth changes by that edge's shift.", "The formation energies and levels are from single points in our DFT code with r²SCAN, at the same k-point, on the structures that VASP relaxed: the perfect cell's and the defect's at charges of +1, 0 and −1. The elements' energies are our DFT code's too, as the chemical potentials are. The structures, the spins, the orbitals that decide which states count and the band masses are VASP's. So are r²SCAN's own gap and band edges above.", "The level (+1/0) is shallow: no deeper state of its electron was found by a search that began in PBEsol, and a hydrogen-like model with a calculated band mass of 0.4 free-electron masses binds it by roughly 0.082 eV. No negative state was found to be stable in the gap (though the crossing (+1/−1) lies only 0.20 eV inside the conduction band).", "At a charge of +1, it has 6 Li at 2.32 to 2.38 Å, where N had 6 Li at 1.93 Å.", "At a charge of −1 it or the atoms near it can rearrange, but the best such structure that was found misses being stable by 0.49 eV where it comes nearest: it has 6 Li at 2.26 to 2.42 Å, where N had 6 Li at 1.93 Å.", "These energies put the crystal 8 meV per atom above its competing phases of other formulas, which is within the functional's error, so it is taken as level with them, which narrows the chemical potentials' range or fixes them.", "Br₂ and N₂ are taken as no richer than at 1000 K and 1 bar, and all else is at 0 K. With the Fermi level less than 1.87 eV above the valence-band top its energy is below zero, so it would form until it had pushed the Fermi level back. The supercell's shape and volume were held, and the strain around this S reaches its images, so the formation energies may be too high or too low.", "Only the nearest neighbours are listed, so longer bonds may be left out. HSE06 often makes so wide a gap too narrow, by a few tenths of an eV or, in the widest, by over 2 eV, so levels may lie further from one edge or both than is given, and one just inside the true gap may be missed. The edges' error also passes into the formation energies of charged states, and of those with a shallow or localised carrier."]}, "run_times": {"this_property": ["Our DFT code, r²SCAN single point (80 atoms, 9 k-points): 12 s on 16 vCPUs (AMD EPYC).", "Our DFT code, HSE06 single point (80 atoms, 4 k-points): 5.3 min on 32 vCPUs (AMD EPYC).", "Our DFT code, r²SCAN single point with band energies (80 atoms, 16 k-points, bands at 4 k-points): 20 s on 16 vCPUs (AMD EPYC).", "Our DFT code, r²SCAN DFPT Γ-point phonons, permittivity and Born charges with their ground state (80 atoms, 16 k-points, further k-points of its own for the field's response): 9.6 min on 16 vCPUs (AMD EPYC).", "pydefect, finite-size charge corrections, 12 runs: 2 to 3 s each on 4 vCPUs (AMD EPYC), summing to 27 s.", "Our DFT code, r²SCAN single point, 4 runs (80 atoms, 1 k-point): from 22 s (charged cell) to 89 s (spin-polarised) on 4 vCPUs (Intel Xeon), summing to 3.6 min.", "Its runs, timed or not, include those on the perfect crystal, and any on an element, but not those behind its hull of competing phases."]}}